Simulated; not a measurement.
{"material": "amorphous Zr₅₃La₄₇ oxide", "nominal_atomic_percent": {"La": 17.0, "O": 63.83, "Zr": 19.17}, "how_its_cells_were_made": "The learned potential PET-MAD-S 1.6 cooled 6 melts of about 100 atoms (starting temperature 4100 to 4300 K) at 89 to 270 K/ps, with its pressure corrected to DFT's, to 45% of their starting temperature, and then to 300 K in a few ps. VASP, in r²SCAN+rVV10 without spin, then relaxed each glass's atoms and volume at 0 K. Springs kept the hot anions from pairing. So fast a quench leaves more disorder than a real glass has, and the composition may really crystallise or unmix.", "cell": "Number 4 of 6. One cell's values scatter about the glass's.", "atoms_in_the_cell": {"La": 18, "O": 65, "Zr": 19}, "structure": {"method": "A learned potential's quench, last relaxed in r²SCAN+rVV10 by our DFT code.", "cubic_cell_side_angstrom": 11.572, "positions_angstrom": {"La": [[2.28, 8.15, 10.46], [8.49, 9.26, 7.04], [8.18, 5.43, 10.79], [7.71, 0.31, 9.5], [7.17, 8.91, 0.14], [0.12, 3.78, 8.86], [3.51, 7.79, 6.7], [8.94, 4.5, 3.42], [4.86, 5.94, 1.72], [4.12, 11.25, 5.2], [9.77, 8.45, 3.48], [11.55, 5.6, 0.91], [4.19, 0.14, 0.64], [3.67, 4.39, 10.5], [9.99, 2.26, 0.03], [0.2, 11.19, 8.44], [7.32, 0.09, 3.47], [1.78, 2.78, 2.11]], "O": [[7.81, 9.41, 2.36], [6.47, 4.04, 3.15], [9.38, 3.72, 7.67], [7.66, 2.02, 11.05], [0.21, 7.21, 10.75], [6.37, 7.14, 6.64], [5.18, 3.19, 8.39], [5.78, 4.34, 0.22], [1.53, 3.93, 0.09], [8.91, 10.02, 10.39], [7.83, 4.82, 5.85], [10.84, 1.53, 9.54], [0.14, 9.55, 2.53], [11.07, 5.87, 7.72], [9.11, 7.45, 0.01], [10.64, 9.0, 8.19], [1.5, 6.9, 5.57], [3.28, 6.38, 11.57], [9.65, 11.48, 7.37], [1.43, 11.43, 6.15], [10.79, 0.43, 1.34], [8.45, 4.22, 1.17], [2.85, 7.02, 2.87], [3.18, 1.78, 4.13], [5.16, 10.54, 2.98], [6.35, 6.92, 10.72], [9.41, 2.33, 4.83], [9.49, 7.27, 6.02], [0.24, 9.94, 10.67], [2.39, 10.27, 3.81], [4.26, 9.95, 7.04], [5.44, 1.74, 2.09], [0.58, 1.26, 4.0], [2.1, 3.97, 5.75], [7.4, 9.71, 5.0], [10.85, 3.1, 2.14], [4.08, 5.77, 5.46], [8.39, 1.74, 2.25], [9.99, 11.13, 3.98], [0.95, 4.85, 3.02], [4.47, 8.56, 4.55], [7.2, 5.15, 8.52], [0.1, 2.12, 6.99], [3.36, 1.76, 6.84], [8.71, 7.21, 8.83], [4.08, 2.02, 10.79], [5.2, 8.24, 1.81], [3.65, 4.26, 3.06], [10.36, 4.42, 10.66], [1.96, 0.65, 1.05], [5.47, 3.74, 5.84], [11.27, 9.12, 5.41], [4.3, 5.75, 8.18], [10.04, 6.35, 2.76], [5.89, 1.21, 4.82], [2.53, 3.46, 8.64], [5.83, 10.66, 10.84], [4.31, 8.17, 9.13], [5.57, 0.45, 8.48], [3.16, 11.23, 9.49], [7.74, 1.72, 7.54], [6.7, 9.13, 8.63], [2.66, 9.61, 0.87], [6.79, 6.74, 3.61], [1.62, 8.24, 8.02]], "Zr": [[5.0, 2.75, 3.87], [0.5, 10.66, 4.46], [3.37, 8.91, 2.68], [10.21, 8.42, 10.16], [6.85, 2.92, 1.15], [6.06, 7.08, 8.75], [6.12, 5.77, 5.23], [0.1, 7.65, 6.84], [9.66, 1.86, 6.76], [4.87, 10.14, 8.92], [1.69, 1.93, 5.69], [3.74, 4.15, 7.05], [10.28, 1.39, 3.14], [6.91, 3.48, 7.38], [0.7, 10.68, 0.94], [9.06, 5.81, 7.36], [2.28, 5.55, 4.22], [6.25, 8.72, 3.63], [3.91, 1.5, 8.86]]}}, "density": {"method": "The volume that VASP's r²SCAN+rVV10 gave after the learned potential's quench.", "known_error": "It was 4% from the measured density (root mean square) in 45 oxide glasses and dense films.", "g_per_cm3": 5.65}, "thermal_conductivity": {"method": "Calculated by the harmonic theory of Allen and Feldman, in r²SCAN+rVV10 without spin, by our plane-wave PAW DFT code. That relaxed the cell's atoms again at its volume, to 0.003 eV/Å, and found its force constants by perturbation theory, at 500 eV and Γ. They were interpolated to 4×4×4 wavevectors, with the long-ranged forces of the Born charges. A mode's diffusivity sums its couplings to the others by the heat flux, and we gave that sum's delta function a Gaussian's standard deviation of 0.94 meV, which is four spacings of the lower half of the modes. The modes have Bose–Einstein statistics, and the structure is frozen at every temperature. Anharmonicity, the long free paths of sound waves, any electrons' heat and a film's interfaces are left out.", "known_error": "It usually reads low, and it failed its check on films. For about 55 bulk oxide glasses at room temperature, it gave a median 0.8 of the measured value, and 0.65 to 1.1 for eight in ten. About a quarter of those were measured as diffusivities, which we multiplied by our own heat capacities. For 19 oxide and nitride films the median was 0.8 too, but that range was 0.5 to 1.6, and it predicted the changes between one laboratory's films no better than assuming none. In–Zn and In–Ga–Zn oxides read 0.45 to 0.75, and no oxide of Hf or Zr could be checked. Other temperatures are nearly unchecked, and the cold values can be much lower still, as Si₃N₄'s was at 100 K.", "at_300_k_w_per_m_k": 0.767, "along_x_y_and_z_at_300_k_w_per_m_k": [0.769, 0.854, 0.677], "by_temperature_w_per_m_k": {"100 K": 0.423, "150 K": 0.565, "200 K": 0.661, "250 K": 0.724, "300 K": 0.767, "400 K": 0.818, "500 K": 0.845, "600 K": 0.861}}, "dielectric_response": {"method": "Perturbation theory in r²SCAN+rVV10 by our DFT code, on a shifted 2×2×2 mesh, with the ions' part from the harmonic modes at Γ. One soft mode can dominate that part in a cell.", "known_error": "These weren't themselves checked against measurements. In 356 oxide cells both constants were a median 2% above those of a method in VASP, whose static constant erred by about 25% against measured oxides. That one was 1.6 to 1.8 times too high for five of nine films with much La or Zr, and only 0.4 to 0.6 of the four highest measured constants, those of Nb₂O₅, SrTa₂O₆, LaLuO₃ and a bismuth borate.", "electronic_dielectric_constant": 4.28, "static_dielectric_constant": 24.4, "mean_born_charges_e": {"La": 4.17, "O": -2.6, "Zr": 4.95}}, "notes_on_the_results": {"remarks": ["1 of the 6 melts showed Bragg peaks at first, and ended amorphous only when cooled again, faster."]}, "run_times": ["r²SCAN+rVV10 relaxation, perturbation theory with a field and Allen–Feldman sums in our DFT code (102 atoms): 718 s on 16 vCPUs (AMD EPYC)."]}